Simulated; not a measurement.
{"formula": "Cu3N", "space_group": "Pm-3m", "property": "the optical frequencies, with the atoms that move in each", "method": {"name": "lattice dynamics at Γ, starting from the crystal as relaxed in vdW-DF-cx", "program": "VASP 6.6.1", "run_in": "vdW-DF-cx", "as_run": ["VASP calculated the vibrations at Γ from displacements in vdW-DF-cx, for the relaxed crystal."], "in_general": "The harmonic frequencies at the zone centre of the primitive cell are calculated in the ground state's own method and magnetic order, for a metal or an insulator. They leave out the longitudinal shift, anharmonicity and the rest of the zone, so they can't show that a crystal is stable. Against 15 or more crystals' measurements, r²SCAN's and HSE06's highest frequency was typically 2 or 3% off, more if soft. Our DFT code gives the force constants, or VASP the forces on displaced atoms, from which our own scripts take them. The scripts impose the crystal's symmetry and the acoustic sum rule, and find the modes."}, "notes": ["VASP calculated the vibrations at Γ from displacements in vdW-DF-cx, for the relaxed crystal."], "structure": {"cell": {"a": 3.785}, "sites": [["Cu", "3c", 0, 0.5, 0.5], ["N", "1b", 0.5, 0.5, 0.5]], "relaxed_in": "vdW-DF-cx", "starting_structure": "a measured one from the Crystallography Open Database"}, "values": {"lowest_optical_vibration_at_Γ_in_cm⁻¹": 89, "highest_vibration_at_Γ_without_the_longitudinal_shift_in_cm⁻¹": 665}, "notes_on_the_results": {"notes": ["Optical vibrations at Γ in cm⁻¹, each with the element that has the largest share of its kinetic energy: 89 (×3, 100% Cu), 150 (×3, 88% Cu), 665 (×3, 81% N). In a polar crystal these are the transverse frequencies.", "Each element's frequency in cm⁻¹, if one of its atoms moved in every primitive cell, all in step, with the other atoms held, as a root mean square over sites and directions: Cu 192 and N 601. That leaves out the forces between an atom and its own copies, the nearest 3.8 Å away, so an atom that moved alone could be far faster. The root mean square of all the frequencies at Γ, with the three acoustic ones as zero, is 344 cm⁻¹."]}, "run_times": {"this_calculation": ["VASP, vdW-DF-cx forces in one displaced cell for Γ phonons, 3 runs (4 atoms, 686 k-points): 30 to 72 s each on 16 vCPUs (AMD EPYC), summing to 2.2 min."]}}